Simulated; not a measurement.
{"material": "amorphous SiO₂/largely crystalline HfO₂ with an oxide layer of 50% C and 50% Ca", "family": "dipole layers between amorphous silica and largely crystalline hafnia", "design": {"dopant": "C", "codopant": "Ca", "share": 50}, "added_cations_1e14_per_cm2": {"C": 3.63, "Ca": 3.63}, "method": "Learned potentials made this structure. NEP89 quenched the two films, and PET-MAD relaxed them, and then, with every mass set to 25 u, melted the middle of the stack at 5000 K, held it at 3200 K for 4.5 ps, cooled it to 1400 K in 9 ps and then to 100 K, and relaxed it. r²SCAN at 500 eV (PAW, Γ point, dipole correction) then relaxed it for up to 12 steps, towards 0.12 eV/Å. Atoms tagged 0 stayed where the potentials put them, and those tagged 2 moved as one body. The undoped stacks' and crystalline oxides' values were calculated beforehand in the DFT code, with the same PAW files. A threshold shift is the vacuum step of a blank, which is the same stack with a layer of HfO₂, less this stack's. In trials with C alone, no chain of bonds joined the silica to the hafnia in 12 of 16 cells. The shift of such a cell is that of two separate faces with the oxide between them, and not of a bonded gate stack. About half of the carbon was free CO₂.", "check_against_measurements": "This method missed its check: for six elements, differences between mean shifts were 0.32 V off, where 0.25 was allowed and predicting no change gives 0.44. That supports a large change's direction, and not its size. The other quantities are unchecked. No measured shift was compared for C. No measured shift was compared for Ca.", "limits": "There is no silicon channel, gate metal or fixed charge, and the layer was put at the interface by hand. The potentials have no explicit long-range electrostatics. PET-MAD's energies favour large dipoles more than r²SCAN's do, so it probably exaggerates differences between layers. The slab's free faces can set its gap. The melt's height is fixed by an assumed volume for each oxide, which the added thickness mostly repeats.", "note": "This is one small glass. Its step scatters from glass to glass by 0.6 to 1.2 V, depending on the layer, so only the mean of many is a prediction. A state's shares are as the DFT code divides it among the atoms, and another division would give other shares.", "zero_of_the_shifts": "The blank only adds HfO₂ to HfO₂, which should shift nothing, yet its vacuum step lies 0.26 ± 0.05 V from that of the stack with no layer, for an unknown cause. So the zero of these shifts is unsure by about that much, and those from the blank were mostly more negative than the measured ones.", "threshold_shift_of_all_cells_V": {"mean": -0.777, "standard_error": 0.092, "cells": 124, "mean_from_the_stack_with_no_layer": -0.517}, "r2SCAN": {"vacuum_step_hafnia_less_silica_eV": -0.181, "slab_gap_eV": 4.108, "highest_filled_state_shares": {"Si": 0.0, "O": 0.95, "Hf": 0.05, "C": 0.0, "Ca": 0.0}, "lowest_empty_state_shares": {"Si": 0.16, "O": 0.67, "Hf": 0.03, "C": 0.05, "Ca": 0.08}, "threshold_shift_V": -1.736, "largest_force_left_eV_per_angstrom": 0.113, "dopants": {"C": {"effective_coordination_number": 2.48, "oxygen_bond_angstrom": 1.225, "share_of_its_oxygens_on_Si": 0.0, "share_of_its_oxygens_on_Hf": 0.3}, "Ca": {"effective_coordination_number": 4.58, "oxygen_bond_angstrom": 2.334, "share_of_its_oxygens_on_Si": 0.11, "share_of_its_oxygens_on_Hf": 0.67}}, "Si_O_Si_bridges": 47, "oxygens_on_one_Si": 2, "O_O_bonds": 0}, "structure_from_the_learned_potentials": {"cell_angstrom": [10.5, 10.5, 29.0], "elements": "Si Si O O Si O Si O O O O O Si O O O Si O O O O Si O O Si O O O O O Si O O O O O O Si O O Si O O O Si O O O O O O Si O Si O O O Si O Si Si O Si Si Si Si Si O Si O Si O O O O Hf O Hf O O Hf O O Hf Hf Hf O Hf Hf O Hf O O O O O O O O Hf Hf O O O Hf Hf O Hf O O O O O Hf O O Hf Hf O O O Hf O O O O O Hf O O O Hf Hf O O O O Hf Hf Hf O O O O C O Ca C O O O C O O O O O O O Ca C O Ca Ca", "tags": "11101100101010010100111100111001100011101110011100100000011110100000011022212222111112112111122221212221221222112112221111211121112221221121212111111111111111111111", "positions_angstrom": [[1.188, 6.668, 12.572], [10.314, 4.157, 11.224], [9.578, 7.963, 9.639], [8.092, 8.083, 7.537], [0.181, 2.718, 8.809], [7.263, 6.782, 11.005], [3.524, 4.917, 7.562], [3.116, 3.634, 6.618], [0.399, 7.808, 11.762], [4.098, 6.416, 5.07], [4.221, 3.138, 11.11], [0.769, 2.7, 5.641], [0.158, 8.824, 10.539], [2.774, 8.664, 6.04], [2.64, 6.227, 7.203], [7.498, 1.28, 9.542], [5.498, 5.743, 5.702], [0.399, 4.023, 9.724], [1.29, 6.825, 5.114], [4.812, 10.078, 5.634], [1.424, 9.283, 9.598], [4.646, 4.508, 10.31], [7.429, 8.347, 13.413], [3.299, 0.579, 10.428], [6.309, 0.128, 5.828], [5.06, 5.32, 7.209], [3.132, 6.673, 15.914], [4.451, 5.906, 11.06], [3.563, 4.541, 9.109], [6.863, 2.955, 7.272], [2.055, 2.389, 6.597], [5.116, 1.962, 8.998], [2.737, 7.142, 12.387], [10.346, 6.828, 7.456], [1.585, 2.335, 8.156], [8.13, 5.674, 8.55], [10.299, 10.202, 11.372], [7.156, 0.532, 10.95], [5.669, 0.974, 11.44], [6.619, 6.899, 5.646], [9.822, 1.257, 11.256], [10.09, 1.513, 9.679], [3.742, 8.396, 10.164], [3.594, 10.123, 8.069], [2.75, 7.057, 5.809], [8.75, 4.65, 11.038], [6.262, 4.483, 9.999], [7.197, 9.414, 10.945], [6.418, 1.572, 5.069], [9.166, 7.465, 5.215], [8.315, 1.171, 11.877], [3.431, 10.082, 6.463], [10.021, 4.987, 5.704], [7.791, 7.989, 5.929], [2.642, 0.963, 6.099], [6.151, 4.342, 5.095], [6.517, 0.387, 7.414], [3.998, 7.399, 11.427], [0.77, 5.208, 11.96], [2.996, 9.716, 9.541], [4.52, 1.66, 10.484], [9.66, 3.036, 7.624], [7.592, 5.409, 10.148], [9.029, 7.041, 8.376], [10.364, 6.546, 5.845], [6.956, 3.012, 5.638], [6.589, 1.735, 8.299], [8.534, 3.008, 5.242], [9.867, 3.431, 6.05], [10.388, 2.658, 11.937], [6.906, 8.115, 11.919], [7.341, 9.453, 5.376], [6.017, 7.397, 23.925], [8.409, 9.146, 21.917], [3.21, 0.396, 23.872], [2.987, 5.672, 19.78], [5.688, 2.146, 22.114], [9.826, 0.392, 22.403], [6.016, 0.397, 23.925], [3.16, 9.147, 21.915], [0.28, 7.473, 18.655], [1.817, 0.425, 20.097], [6.221, 4.656, 13.1], [2.993, 2.184, 19.769], [0.375, 3.866, 18.516], [7.161, 9.146, 23.502], [9.514, 5.542, 18.45], [8.256, 2.181, 19.816], [4.575, 7.396, 22.398], [6.829, 1.604, 17.591], [2.899, 9.117, 19.82], [1.822, 3.951, 19.901], [6.817, 9.092, 18.037], [5.688, 5.646, 22.113], [3.159, 2.147, 21.916], [0.768, 0.393, 23.928], [3.159, 5.649, 21.916], [4.301, 1.89, 18.241], [8.458, 3.897, 23.877], [8.049, 5.632, 19.771], [1.913, 5.643, 23.503], [6.017, 3.897, 23.926], [0.438, 9.145, 22.115], [4.258, 9.142, 18.288], [7.162, 5.645, 23.503], [1.912, 2.144, 23.503], [1.532, 5.81, 18.116], [7.162, 2.145, 23.503], [0.767, 3.894, 23.931], [3.208, 3.896, 23.871], [4.323, 7.427, 20.233], [4.262, 5.773, 18.27], [8.409, 2.147, 21.918], [5.528, 7.348, 18.414], [8.001, 5.376, 14.391], [3.209, 7.396, 23.874], [9.825, 7.394, 22.403], [4.576, 3.897, 22.399], [4.334, 0.339, 20.291], [9.622, 3.793, 20.287], [7.126, 3.809, 19.646], [1.145, 6.041, 16.003], [0.437, 5.644, 22.116], [9.5, 2.205, 18.237], [10.296, 7.337, 16.59], [9.492, 7.476, 20.232], [0.436, 2.144, 22.118], [5.463, 0.26, 18.601], [4.272, 3.875, 20.251], [1.777, 7.384, 20.071], [0.769, 7.394, 23.928], [1.914, 9.143, 23.502], [9.825, 3.894, 22.404], [9.435, 9.275, 18.268], [8.458, 7.396, 23.877], [8.458, 0.395, 23.875], [7.027, 0.454, 19.915], [8.085, 9.148, 19.787], [4.576, 0.398, 22.4], [0.388, 0.445, 18.683], [5.687, 9.147, 22.112], [9.586, 0.415, 20.26], [8.409, 5.648, 21.918], [6.967, 7.396, 19.953], [7.11, 5.002, 13.736], [7.237, 2.76, 15.763], [5.611, 9.383, 14.35], [1.318, 0.61, 15.484], [0.843, 6.539, 14.114], [1.435, 9.185, 18.317], [0.241, 4.31, 16.395], [6.971, 1.637, 16.283], [6.937, 5.85, 17.899], [5.245, 8.097, 12.226], [6.799, 0.535, 15.63], [3.581, 8.657, 14.997], [5.17, 7.598, 16.133], [1.521, 2.102, 18.224], [0.392, 0.274, 16.115], [8.437, 8.753, 16.376], [3.931, 7.654, 15.678], [2.22, 0.944, 14.858], [5.435, 3.886, 18.22], [8.464, 4.583, 16.595]]}, "structure_after_r2SCAN": {"cell_angstrom": [10.5, 10.5, 29.0], "elements": "Si Si O O Si O Si O O O O O Si O O O Si O O O O Si O O Si O O O O O Si O O O O O O Si O O Si O O O Si O O O O O O Si O Si O O O Si O Si Si O Si Si Si Si Si O Si O Si O O O O Hf O Hf O O Hf O O Hf Hf Hf O Hf Hf O Hf O O O O O O O O Hf Hf O O O Hf Hf O Hf O O O O O Hf O O Hf Hf O O O Hf O O O O O Hf O O O Hf Hf O O O O Hf Hf Hf O O O O C O Ca C O O O C O O O O O O O Ca C O Ca Ca", "tags": "11101100101010010100111100111001100011101110011100100000011110100000011022212222111112112111122221212221221222112112221111211121112221221121212111111111111111111111", "positions_angstrom": [[1.236, 6.645, 12.524], [10.331, 4.138, 11.213], [9.592, 7.968, 9.626], [8.092, 8.083, 7.537], [0.178, 2.702, 8.805], [7.297, 6.758, 10.957], [3.524, 4.917, 7.562], [3.116, 3.634, 6.618], [0.44, 7.793, 11.733], [4.098, 6.416, 5.07], [4.235, 3.131, 11.103], [0.769, 2.7, 5.641], [0.182, 8.815, 10.527], [2.774, 8.664, 6.04], [2.64, 6.227, 7.203], [7.51, 1.284, 9.53], [5.498, 5.743, 5.702], [0.397, 4.007, 9.708], [1.29, 6.825, 5.114], [4.812, 10.078, 5.634], [1.452, 9.269, 9.59], [4.67, 4.49, 10.294], [7.545, 8.286, 13.343], [3.303, 0.58, 10.426], [6.309, 0.128, 5.828], [5.06, 5.32, 7.209], [3.32, 6.471, 15.705], [4.516, 5.908, 11.006], [3.571, 4.528, 9.103], [6.863, 2.955, 7.272], [2.055, 2.389, 6.597], [5.116, 1.957, 8.99], [2.781, 7.116, 12.327], [10.346, 6.828, 7.456], [1.585, 2.335, 8.156], [8.13, 5.674, 8.55], [10.334, 10.191, 11.366], [7.173, 0.517, 10.931], [5.686, 0.958, 11.41], [6.619, 6.899, 5.646], [9.842, 1.239, 11.249], [10.096, 1.49, 9.668], [3.795, 8.413, 10.158], [3.594, 10.123, 8.069], [2.75, 7.057, 5.809], [8.76, 4.611, 11.027], [6.285, 4.441, 9.979], [7.223, 9.399, 10.905], [6.418, 1.572, 5.069], [9.166, 7.465, 5.215], [8.334, 1.147, 11.858], [3.431, 10.082, 6.463], [10.021, 4.987, 5.704], [7.791, 7.989, 5.929], [2.642, 0.963, 6.099], [6.151, 4.342, 5.095], [6.517, 0.387, 7.414], [4.057, 7.392, 11.403], [0.807, 5.195, 11.899], [3.019, 9.714, 9.546], [4.53, 1.652, 10.481], [9.66, 3.036, 7.624], [7.609, 5.374, 10.135], [9.029, 7.041, 8.376], [10.364, 6.546, 5.845], [6.956, 3.012, 5.638], [6.589, 1.735, 8.299], [8.534, 3.008, 5.242], [9.867, 3.431, 6.05], [10.413, 2.639, 11.92], [6.966, 8.088, 11.876], [7.341, 9.453, 5.376], [6.212, 7.252, 23.778], [8.604, 9.0, 21.771], [3.404, 0.251, 23.726], [3.178, 5.531, 19.632], [5.883, 2.001, 21.967], [10.021, 0.248, 22.256], [6.212, 0.252, 23.778], [3.355, 9.002, 21.769], [0.474, 7.35, 18.535], [2.021, 0.286, 19.966], [6.16, 4.454, 13.062], [3.19, 2.046, 19.62], [0.555, 3.711, 18.365], [7.356, 9.0, 23.356], [9.698, 5.387, 18.3], [8.46, 2.039, 19.69], [4.77, 7.251, 22.251], [6.982, 1.493, 17.371], [3.11, 8.976, 19.675], [2.011, 3.813, 19.733], [7.032, 8.948, 17.859], [5.883, 5.5, 21.966], [3.354, 2.002, 21.769], [0.962, 0.248, 23.782], [3.354, 5.504, 21.769], [4.496, 1.744, 18.091], [8.652, 3.752, 23.73], [8.241, 5.481, 19.626], [2.108, 5.498, 23.356], [6.212, 3.752, 23.78], [0.633, 9.0, 21.968], [4.466, 9.003, 18.13], [7.357, 5.5, 23.356], [2.107, 1.999, 23.356], [1.724, 5.691, 17.971], [7.357, 2.0, 23.357], [0.962, 3.749, 23.784], [3.403, 3.751, 23.724], [4.523, 7.288, 20.074], [4.448, 5.64, 18.115], [8.604, 2.002, 21.772], [5.726, 7.201, 18.264], [8.03, 5.22, 14.202], [3.404, 7.252, 23.727], [10.02, 7.249, 22.256], [4.771, 3.752, 22.252], [4.54, 0.192, 20.134], [9.823, 3.648, 20.136], [7.32, 3.656, 19.508], [1.313, 5.915, 15.904], [0.632, 5.499, 21.97], [9.693, 2.052, 18.095], [10.471, 7.216, 16.484], [9.676, 7.327, 20.087], [0.632, 1.999, 21.971], [5.662, 0.124, 18.442], [4.461, 3.735, 20.093], [1.972, 7.247, 19.939], [0.964, 7.249, 23.781], [2.109, 8.998, 23.355], [10.02, 3.749, 22.257], [9.651, 9.15, 18.154], [8.653, 7.251, 23.731], [8.653, 0.25, 23.729], [7.23, 0.319, 19.735], [8.276, 9.004, 19.646], [4.772, 0.252, 22.253], [0.593, 0.301, 18.571], [5.882, 9.002, 21.966], [9.78, 0.279, 20.128], [8.604, 5.503, 21.771], [7.159, 7.253, 19.797], [7.093, 4.828, 13.625], [7.554, 2.587, 15.542], [5.77, 9.253, 14.398], [1.446, 0.591, 15.423], [0.896, 6.498, 14.053], [1.647, 9.049, 18.177], [0.418, 4.176, 16.235], [7.252, 1.488, 16.089], [7.117, 5.681, 17.757], [5.315, 8.062, 12.204], [7.17, 0.352, 15.46], [3.706, 8.538, 14.938], [5.333, 7.437, 15.974], [1.723, 1.952, 18.07], [0.5, 0.185, 15.99], [8.714, 8.794, 16.205], [4.085, 7.492, 15.54], [2.359, 0.98, 14.844], [5.628, 3.75, 18.079], [8.653, 4.493, 16.422]]}, "run_times": ["melt and quench of 2 cells with the learned potential PET-MAD, 64 runs (164 atoms): 2,156 to 4,932 s each on 4 vCPUs (AMD EPYC, Intel Xeon).", "r²SCAN relaxation, 125 runs (164 atoms): 141 to 1,114 s each on 16 vCPUs (AMD EPYC, Intel Xeon).", "HSE06 single point, 4 runs (164 atoms): 451 to 696 s each on 16 vCPUs (AMD EPYC)."]}